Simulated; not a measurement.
{"material": "amorphous SiO₂/largely crystalline HfO₂ with an oxide layer of 75% Nb and 25% Al", "family": "dipole layers between amorphous silica and largely crystalline hafnia", "design": {"dopant": "Nb", "codopant": "Al", "share": 25}, "added_cations_1e14_per_cm2": {"Al": 1.81, "Nb": 5.44}, "method": "Learned potentials made this structure. NEP89 quenched the two films, and PET-MAD relaxed them, and then, with every mass set to 25 u, melted the middle of the stack at 5000 K, held it at 3200 K for 4.5 ps, cooled it to 1400 K in 9 ps and then to 100 K, and relaxed it. r²SCAN at 500 eV (PAW, Γ point, dipole correction) then relaxed it for up to 12 steps, towards 0.12 eV/Å. Atoms tagged 0 stayed where the potentials put them, and those tagged 2 moved as one body. The undoped stacks' and crystalline oxides' values were calculated beforehand in the DFT code, with the same PAW files. A threshold shift is the vacuum step of a blank, which is the same stack with a layer of HfO₂, less this stack's.", "check_against_measurements": "This method missed its check: for six elements, differences between mean shifts were 0.32 V off, where 0.25 was allowed and predicting no change gives 0.44. That supports a large change's direction, and not its size. The other quantities are unchecked. Measured with Al alone, in other stacks: +40 mV for each 10¹⁴/cm² (Suarez-Segovia et al., IEEE Electron Device Letters), and +0.12 V for 0.56 nm of its oxide (Zheng et al., IEEE Transactions on Electron Devices, 2022). No measured shift was compared for Nb.", "limits": "There is no silicon channel, gate metal or fixed charge, and the layer was put at the interface by hand. The potentials have no explicit long-range electrostatics. PET-MAD's energies favour large dipoles more than r²SCAN's do, so it probably exaggerates differences between layers. The slab's free faces can set its gap. The melt's height is fixed by an assumed volume for each oxide, which the added thickness mostly repeats.", "note": "This is one small glass. Its step scatters from glass to glass by 0.6 to 1.2 V, depending on the layer, so only the mean of many is a prediction. A state's shares are as the DFT code divides it among the atoms, and another division would give other shares.", "zero_of_the_shifts": "The blank only adds HfO₂ to HfO₂, which should shift nothing, yet its vacuum step lies 0.26 ± 0.05 V from that of the stack with no layer, for an unknown cause. So the zero of these shifts is unsure by about that much, and those from the blank were mostly more negative than the measured ones. This layer's mean shift is negative from the blank and positive from the stack with no layer, so the calculation doesn't show which way it moves a threshold.", "threshold_shift_of_all_cells_V": {"mean": -0.023, "standard_error": 0.067, "cells": 127, "mean_from_the_stack_with_no_layer": 0.238}, "r2SCAN": {"vacuum_step_hafnia_less_silica_eV": -1.312, "slab_gap_eV": 3.066, "highest_filled_state_shares": {"O": 0.92, "Si": 0.0, "Hf": 0.01, "Nb": 0.06, "Al": 0.0}, "lowest_empty_state_shares": {"O": 0.31, "Si": 0.01, "Hf": 0.02, "Nb": 0.66, "Al": 0.0}, "threshold_shift_V": 0.305, "largest_force_left_eV_per_angstrom": 0.05, "dopants": {"Al": {"effective_coordination_number": 4.83, "oxygen_bond_angstrom": 1.867, "share_of_its_oxygens_on_Si": 0.0, "share_of_its_oxygens_on_Hf": 0.8}, "Nb": {"effective_coordination_number": 4.68, "oxygen_bond_angstrom": 1.921, "share_of_its_oxygens_on_Si": 0.41, "share_of_its_oxygens_on_Hf": 0.44}}, "Si_O_Si_bridges": 42, "oxygens_on_one_Si": 12, "O_O_bonds": 0}, "structure_from_the_learned_potentials": {"cell_angstrom": [10.5, 10.5, 29.0], "elements": "O Si O Si O O O O O O Si O Si O O O O Si O Si O O O Si O O Si O O O O Si Si Si O O Si O Si O O O O O O O Si Si Si O Si O Si Si O Si O O O O Si O Si Si O O O O O O Si O O Hf O O Hf Hf Hf Hf O Hf O O Hf O Hf Hf Hf Hf O Hf O O O Hf O O Hf Hf O O O O O O O O O O O Hf Hf O O O O O Hf O Hf Hf O Hf Hf O O O Hf O O O O O O O Hf O O O O O O O Nb O O O O Nb O O Nb O O O Al Nb O O O O Nb Al O Nb O O O O", "tags": "01110011101001001010010001100110000011100011000111010000011110111111101121121222211212222111122112211222212212121121222121121112222112111112121111111111111111111111111111", "positions_angstrom": [[3.092, 1.121, 7.427], [9.844, 8.01, 11.018], [5.467, 5.781, 9.339], [5.927, 9.668, 10.432], [2.183, 6.984, 5.636], [3.866, 6.94, 7.677], [1.725, 2.357, 9.271], [0.124, 6.593, 10.556], [3.792, 1.292, 11.145], [9.058, 6.115, 8.345], [3.171, 10.303, 10.798], [5.565, 9.463, 7.269], [1.804, 0.98, 8.393], [8.737, 7.626, 12.13], [3.583, 2.873, 5.613], [0.832, 9.074, 6.275], [8.243, 2.083, 10.598], [8.568, 6.41, 6.835], [2.122, 10.351, 9.542], [7.041, 9.083, 7.831], [3.903, 4.361, 7.91], [9.553, 8.353, 9.422], [1.005, 6.893, 7.948], [4.42, 4.039, 6.396], [9.868, 6.897, 5.946], [4.567, 6.163, 15.415], [5.309, 1.85, 10.965], [9.535, 0.22, 5.267], [8.294, 2.97, 7.896], [8.357, 2.715, 13.331], [4.357, 9.254, 10.405], [8.001, 0.454, 5.799], [0.483, 0.132, 6.001], [3.167, 1.306, 5.822], [6.786, 10.088, 5.061], [8.024, 4.979, 6.212], [2.516, 5.421, 11.566], [6.192, 4.21, 14.042], [7.829, 4.026, 14.087], [7.524, 7.674, 7.077], [7.779, 2.079, 5.621], [0.487, 0.898, 7.448], [6.874, 8.86, 9.419], [8.525, 5.177, 13.172], [7.997, 10.326, 7.328], [5.934, 3.531, 6.603], [3.774, 6.914, 6.032], [8.539, 3.281, 9.509], [0.892, 2.962, 10.514], [2.972, 5.821, 10.058], [7.532, 3.424, 6.544], [7.628, 4.512, 10.012], [3.947, 5.738, 8.783], [5.308, 9.598, 5.672], [4.627, 8.132, 5.321], [0.841, 7.464, 6.424], [4.285, 0.281, 5.255], [6.273, 1.689, 12.28], [5.968, 0.734, 9.959], [6.45, 9.442, 11.972], [7.898, 1.728, 12.153], [4.343, 5.45, 5.568], [10.269, 6.919, 8.999], [6.124, 4.849, 10.476], [8.783, 0.406, 12.553], [3.676, 5.072, 12.67], [1.598, 4.116, 11.396], [6.052, 5.683, 11.838], [8.202, 4.132, 15.617], [1.712, 0.873, 5.19], [8.426, 6.746, 13.452], [9.526, 7.035, 14.627], [3.59, 3.14, 21.932], [7.238, 8.693, 17.138], [0.602, 1.723, 11.57], [8.791, 8.386, 23.886], [2.22, 6.532, 19.536], [10.088, 3.135, 23.515], [2.176, 8.388, 22.414], [4.84, 3.136, 23.516], [6.311, 10.136, 22.124], [3.599, 9.944, 19.788], [2.226, 8.434, 20.298], [8.84, 6.635, 21.929], [0.656, 8.924, 18.473], [8.79, 1.388, 23.886], [10.088, 6.635, 23.514], [10.089, 10.135, 23.515], [7.425, 1.386, 22.411], [3.52, 7.41, 16.578], [0.54, 0.859, 14.43], [6.24, 1.826, 18.192], [0.869, 9.074, 13.891], [8.84, 10.134, 21.929], [3.542, 8.389, 23.89], [9.341, 4.039, 17.206], [7.192, 10.417, 18.163], [3.541, 4.892, 23.891], [2.175, 4.889, 22.415], [5.75, 6.893, 19.836], [5.19, 3.115, 19.306], [0.732, 4.886, 23.937], [3.541, 1.389, 23.889], [8.791, 4.887, 23.887], [1.063, 6.638, 22.126], [9.421, 6.232, 17.338], [8.841, 3.136, 21.928], [5.984, 8.385, 23.935], [2.58, 1.27, 20.274], [6.313, 3.135, 22.126], [4.089, 6.552, 18.68], [4.839, 10.135, 23.516], [4.212, 0.075, 16.483], [7.669, 8.211, 20.359], [5.984, 1.385, 23.937], [5.051, 10.309, 14.489], [1.062, 3.136, 22.127], [1.062, 10.138, 22.126], [7.426, 4.886, 22.411], [2.976, 9.103, 15.349], [2.175, 1.387, 22.415], [8.846, 6.534, 19.361], [2.55, 9.796, 12.214], [7.425, 8.386, 22.412], [8.5, 10.112, 19.779], [4.553, 0.605, 18.499], [2.631, 3.34, 17.823], [3.59, 10.137, 21.931], [4.839, 6.635, 23.515], [6.311, 6.635, 22.124], [3.591, 6.639, 21.931], [7.337, 5.073, 20.296], [0.422, 8.886, 16.49], [0.733, 8.386, 23.939], [5.098, 8.669, 20.073], [0.149, 9.28, 11.503], [3.31, 3.022, 19.669], [4.469, 7.867, 13.392], [0.531, 4.798, 16.005], [0.733, 1.385, 23.939], [5.499, 1.602, 16.416], [5.984, 4.885, 23.937], [0.224, 7.201, 19.553], [2.732, 9.283, 18.011], [6.091, 9.044, 13.797], [2.011, 6.91, 15.001], [1.768, 6.764, 17.562], [6.939, 6.932, 18.245], [7.831, 3.082, 18.221], [0.177, 0.271, 12.705], [10.378, 10.456, 19.394], [7.41, 9.165, 15.204], [0.308, 6.604, 15.97], [10.09, 3.612, 9.803], [1.978, 6.821, 12.266], [7.722, 1.548, 20.244], [8.283, 3.42, 19.971], [1.742, 2.733, 16.265], [2.319, 4.731, 20.29], [6.863, 7.038, 13.912], [2.43, 3.334, 14.801], [8.982, 8.605, 18.287], [2.475, 8.18, 13.452], [1.301, 10.026, 15.442], [10.411, 2.456, 16.835], [5.172, 5.713, 13.63], [9.576, 4.53, 19.29], [2.304, 0.828, 16.316], [5.314, 3.398, 10.517], [5.171, 8.711, 16.844]]}, "structure_after_r2SCAN": {"cell_angstrom": [10.5, 10.5, 29.0], "elements": "O Si O Si O O O O O O Si O Si O O O O Si O Si O O O Si O O Si O O O O Si Si Si O O Si O Si O O O O O O O Si Si Si O Si O Si Si O Si O O O O Si O Si Si O O O O O O Si O O Hf O O Hf Hf Hf Hf O Hf O O Hf O Hf Hf Hf Hf O Hf O O O Hf O O Hf Hf O O O O O O O O O O O Hf Hf O O O O O Hf O Hf Hf O Hf Hf O O O Hf O O O O O O O Hf O O O O O O O Nb O O O O Nb O O Nb O O O Al Nb O O O O Nb Al O Nb O O O O", "tags": "01110011101001001010010001100110000011100011000111010000011110111111101121121222211212222111122112211222212212121121222121121112222112111112121111111111111111111111111111", "positions_angstrom": [[3.092, 1.121, 7.427], [9.81, 8.092, 10.944], [5.478, 5.81, 9.296], [5.921, 9.736, 10.37], [2.183, 6.984, 5.636], [3.866, 6.94, 7.677], [1.729, 2.368, 9.257], [0.077, 6.651, 10.55], [3.788, 1.333, 11.075], [9.058, 6.115, 8.345], [3.18, 10.344, 10.739], [5.565, 9.463, 7.269], [1.804, 0.98, 8.393], [8.66, 7.74, 12.022], [3.583, 2.873, 5.613], [0.832, 9.074, 6.275], [8.248, 2.094, 10.551], [8.568, 6.41, 6.835], [2.103, 10.344, 9.517], [7.041, 9.083, 7.831], [3.903, 4.361, 7.91], [9.563, 8.402, 9.335], [1.005, 6.893, 7.948], [4.42, 4.039, 6.396], [9.868, 6.897, 5.946], [4.563, 6.251, 15.347], [5.3, 1.906, 10.908], [9.535, 0.22, 5.267], [8.294, 2.97, 7.896], [8.358, 2.79, 13.248], [4.361, 9.301, 10.33], [8.001, 0.454, 5.799], [0.483, 0.132, 6.001], [3.167, 1.306, 5.822], [6.786, 10.088, 5.061], [8.024, 4.979, 6.212], [2.507, 5.457, 11.553], [6.197, 4.277, 13.972], [7.835, 4.123, 13.964], [7.524, 7.674, 7.077], [7.779, 2.079, 5.621], [0.487, 0.898, 7.448], [6.889, 8.888, 9.417], [8.496, 5.266, 13.016], [7.997, 10.326, 7.328], [5.934, 3.531, 6.603], [3.774, 6.914, 6.032], [8.546, 3.308, 9.493], [0.89, 2.999, 10.482], [2.978, 5.843, 10.048], [7.532, 3.424, 6.544], [7.63, 4.53, 10.005], [3.947, 5.738, 8.783], [5.308, 9.598, 5.672], [4.627, 8.132, 5.321], [0.841, 7.464, 6.424], [4.285, 0.281, 5.255], [6.259, 1.746, 12.224], [5.962, 0.798, 9.889], [6.429, 9.529, 11.909], [7.88, 1.774, 12.103], [4.343, 5.45, 5.568], [10.26, 6.941, 8.982], [6.128, 4.898, 10.448], [8.73, 0.442, 12.528], [3.669, 5.128, 12.652], [1.591, 4.156, 11.362], [6.04, 5.767, 11.787], [8.247, 4.301, 15.473], [1.712, 0.873, 5.19], [8.389, 6.831, 13.333], [9.518, 7.121, 14.473], [3.417, 3.341, 21.716], [7.212, 8.867, 16.954], [0.563, 1.777, 11.53], [8.617, 8.587, 23.671], [2.166, 6.744, 19.393], [9.914, 3.336, 23.299], [2.003, 8.588, 22.198], [4.666, 3.336, 23.301], [6.138, 10.336, 21.909], [3.513, 10.139, 19.594], [2.072, 8.674, 20.089], [8.666, 6.835, 21.713], [0.574, 9.094, 18.331], [8.617, 1.589, 23.671], [9.914, 6.836, 23.299], [9.915, 10.335, 23.3], [7.251, 1.586, 22.195], [3.501, 7.528, 16.468], [0.463, 0.959, 14.369], [6.148, 2.022, 17.972], [0.84, 9.179, 13.787], [8.666, 10.335, 21.714], [3.368, 8.589, 23.674], [9.321, 4.192, 17.095], [7.173, 10.622, 17.914], [3.368, 5.093, 23.675], [2.002, 5.089, 22.199], [5.697, 7.065, 19.62], [5.055, 3.266, 19.093], [0.558, 5.086, 23.721], [3.368, 1.59, 23.674], [8.618, 5.088, 23.672], [0.889, 6.838, 21.91], [9.383, 6.392, 17.188], [8.668, 3.337, 21.713], [5.811, 8.586, 23.719], [2.474, 1.466, 20.032], [6.139, 3.336, 21.91], [4.023, 6.71, 18.486], [4.665, 10.336, 23.3], [4.17, 0.222, 16.306], [7.519, 8.413, 20.139], [5.81, 1.586, 23.722], [5.024, 10.441, 14.333], [0.888, 3.337, 21.912], [0.889, 10.338, 21.911], [7.252, 5.086, 22.196], [2.943, 9.213, 15.204], [2.001, 1.588, 22.2], [8.772, 6.723, 19.195], [2.561, 9.85, 12.15], [7.251, 8.587, 22.196], [8.401, 10.317, 19.569], [4.587, 0.685, 18.317], [2.572, 3.478, 17.565], [3.417, 10.338, 21.716], [4.665, 6.836, 23.299], [6.138, 6.836, 21.909], [3.417, 6.839, 21.715], [7.179, 5.265, 20.086], [0.37, 9.001, 16.347], [0.56, 8.587, 23.723], [4.934, 8.792, 19.935], [0.129, 9.352, 11.426], [3.169, 3.225, 19.439], [4.447, 7.935, 13.308], [0.545, 4.931, 15.936], [0.56, 1.586, 23.723], [5.386, 1.803, 16.213], [5.81, 5.085, 23.721], [0.144, 7.359, 19.394], [2.688, 9.456, 17.824], [6.049, 9.132, 13.71], [2.003, 7.012, 14.9], [1.704, 6.959, 17.439], [6.882, 7.11, 18.033], [7.74, 3.282, 18.032], [0.116, 0.329, 12.654], [10.28, 10.65, 19.211], [7.431, 9.297, 15.029], [0.284, 6.737, 15.847], [10.094, 3.655, 9.769], [1.964, 6.872, 12.208], [7.578, 1.739, 20.038], [8.139, 3.609, 19.786], [1.625, 2.847, 16.04], [2.169, 4.922, 20.073], [6.844, 7.109, 13.856], [2.197, 3.411, 14.515], [8.924, 8.763, 18.142], [2.469, 8.265, 13.352], [1.28, 10.129, 15.32], [10.33, 2.574, 16.712], [5.175, 5.783, 13.584], [9.465, 4.706, 19.175], [2.283, 0.966, 16.128], [5.299, 3.46, 10.494], [5.157, 8.843, 16.625]]}, "run_times": ["melt and quench of 2 cells with the learned potential PET-MAD, 64 runs (170 atoms): 2,141 to 6,332 s each on 4 vCPUs (AMD EPYC, Intel Xeon).", "r²SCAN relaxation, 128 runs (170 atoms): 119 to 1,205 s each on 16 vCPUs (AMD EPYC, Intel Xeon).", "HSE06 single point, 4 runs (170 atoms): 407 to 812 s each on 16 vCPUs (AMD EPYC)."]}